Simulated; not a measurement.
{"formula": "Na3Cd2SbO6", "space_group": "C2/m", "property": "refractive index and optical absorption", "method": {"name": "r²SCAN by independent particles, moved to HSE06's gap, without excitons, local fields, phonons or spin–orbit coupling", "program": "dft", "known_error": "In our tests on 54 crystals with direct gaps over 1.2 eV, it missed the refractive index measured below the gap by 3% on average, while Abbe numbers were about a quarter too high, and absorption near the edge was often only half the measured."}, "notes": ["If p, d or f levels of Sb form a band edge, spin–orbit coupling mixes them, which can brighten a weak or forbidden transition, though not one that parity forbids, and can shrink the spread between polarisations.", "The onsets share the error of HSE06's gap. In our tests on 31 oxides and halides of Zn, Cd, Ga, In, Ge, Sn or Sb, HSE06's gap was nearly always narrower than the measured one, by 0.55 eV on average.", "The remaining notes are on the crystal's structure and ground state.", "The gap of an oxide of Zn, Cd, In or tetravalent Sn in r²SCAN is often half the real one."], "values": {"refractive_index_at_long_wavelengths": 1.85, "electronic_permittivity": 3.43, "refractive_index_at_589_nm": 1.89, "refractive_index_at_589_nm_by_polarisation": {"perpendicular to the ab plane": 1.84, "along a": 1.92, "along b": 1.92}, "birefringence_at_long_wavelengths": 0.069, "birefringence_at_589_nm": 0.076, "abbe_number": 28, "onset_of_direct_absorption_at_1_per_μm_eV": 3.84, "onset_above_band_gap_eV": 0.69, "onset_of_direct_absorption_at_10_per_μm_eV": 4.54, "direct_absorption_at_589_nm_per_μm": 0, "efficiency_of_an_ideal_solar_cell_0.5_μm_thick_by_direct_absorption_percent": 0.6}, "structure": {"cell": {"a": 5.693, "b": 9.811, "c": 5.739, "beta": 109.93}, "sites": [["Na", "2a", 0, 0, 0], ["Na", "4g", 0, 0.3312, 0], ["Cd", "4h", 0, 0.1667, 0.5], ["Sb", "2d", 0, 0.5, 0.5], ["O", "4i", 0.2793, 0, 0.7095], ["O", "8j", 0.2183, 0.3532, 0.7171]], "relaxed_in": "r²SCAN", "starting_structure": "a calculated one, made by putting other elements into a structure from the Materials Project or the Crystallography Open Database and relaxing it with the learned potential PET-OMat"}, "ground_state": {"method": "r²SCAN", "program": "dft", "energy_above_hull_meV_per_atom": 0, "magnetic_order": "none"}, "notes_on_the_results": {"notes": ["Every transition is moved up by 0.98 eV, which makes the least direct gap 3.28 eV, as in HSE06. The band gap in HSE06 is 3.15 eV, and without phonons nothing is absorbed between the two.", "The transition across r²SCAN's least direct gap, at Γ, is forbidden or nearly so: its Kane energy 2|p|²/m is under 0.01 eV. The first transition at that point whose mean Kane energy is 1 eV or more lies 0.84 eV higher.", "Direct absorption that is under 1 per μm, but can still matter in a thick piece, begins at the least direct gap of 3.28 eV.", "Some polarisation reaches 1 per μm at 3.64 eV, and at 4.12 eV all of them do, a spread of 0.48 eV. The first polarisation lies at 8° from a and the last at 31° from c, 71° apart.", "Up to 10 eV, the mean ε₂, smoothed by 0.1 eV, has a peak of 3.8 at 9.2 eV.", "Sunlight (AM1.5G) offers 1.2 mA/cm² above the band gap of 3.15 eV, of which a film 500 nm thick on a mirror, with no reflection at its front, absorbs 0.2 by direct transitions. With only the radiative loss of a perfect absorber with that gap, a film's efficiency would be 0.6%."]}, "run_times": {"this_property": ["HSE06 single point with band energies (12 atoms, 63 k-points, bands at 9 k-points): 14 s on 16 vCPUs (AMD EPYC).", "r²SCAN single point with independent-particle optics (12 atoms, 96 k-points, 48-point k-mesh for the optics, 94 bands, k·p interpolation between the k-points): 33 s on 4 vCPUs (Intel Xeon).", "r²SCAN single point with independent-particle optics (12 atoms, 96 k-points, 1 k-point for the optics, 18 empty bands): 15 s on 4 vCPUs (Intel Xeon).", "Together these used 6.9 vCPU-minutes."]}}